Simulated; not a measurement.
{"formula": "Rb2BaThSe4", "space_group": "P2/m", "property": "effective masses", "method": {"name": "r²SCAN+rVV10 without spin–orbit coupling or phonons, as the bare bands' conductivity masses, averaged over each edge's carriers at 300 K", "program": "The DFT code and BoltzTraP2 26.3.1", "known_error": "We have no test on the bands of thorium, whose masses depend strongly on the functional."}, "notes": ["A carrier's mass is the harmonic mean over directions.", "The distance to the next band is the least at one k-point, among the states within 0.1 eV of the edge.", "In reality an actinide's 5f bands are much changed by spin–orbit coupling and by correlation, which are left out, so the figures for any edge that is made of them are only a rough guide.", "The remaining notes are on the crystal's structure and ground state.", "The gap in r²SCAN+rVV10 is typically 20 to 30% too narrow, by our tests."], "values": {"electron_mass_mₑ": 0.77, "electron_masses_by_direction_mₑ": {"along b": 0.5, "along [101]": 0.67, "at 2° from [10−1]": 2.5}, "electron_density_of_states_mass_mₑ": 0.89, "effective_density_of_conduction_states_at_300_K_per_cm3": 2.1e+19, "conduction_bottom_at": "Γ", "distance_to_the_next_conduction_band_eV": 0.77, "hole_mass_mₑ": 1.1, "hole_masses_by_direction_mₑ": {"along b": 0.71, "at 2° from the normal to the bc plane": 1.0, "at 2° from c": 2.5}, "hole_density_of_states_mass_mₑ": 1.6, "effective_density_of_valence_states_at_300_K_per_cm3": 5.3e+19, "valence_top_at": "Γ", "distance_to_the_next_valence_band_eV": 0.08}, "structure": {"cell": {"a": 7.958, "b": 4.493, "c": 8.274, "beta": 108.1}, "sites": [["Rb", "1a", 0, 0, 0], ["Rb", "1e", 0.5, 0.5, 0], ["Ba", "1f", 0, 0.5, 0.5], ["Th", "1g", 0.5, 0, 0.5], ["Se", "2m", 0.2697, 0, 0.7091], ["Se", "2n", 0.2892, 0.5, 0.2966]], "relaxed_in": "r²SCAN+rVV10", "starting_structure": "a calculated one from the Alexandria database"}, "ground_state": {"method": "r²SCAN+rVV10", "program": "dft", "energy_above_hull_meV_per_atom": 16, "magnetic_order": "none"}, "run_times": {"this_property": ["r²SCAN+rVV10 single point with band energies, 5 runs (8 atoms, 32 k-points): from 6 s (bands at 63 k-points) to 20 s (bands at 265 k-points) on 16 vCPUs (Intel Xeon), summing to 63 s.", "r²SCAN+rVV10 single point with band energies (8 atoms, 32 k-points, bands at 10 k-points): 10 s on 4 vCPUs (Intel Xeon).", "BoltzTraP2, band interpolation and Boltzmann transport (8 atoms, 5 bands, 592 irreducible k-points): 27 s on 4 vCPUs (Intel Xeon).", "Together these used 19 vCPU-minutes."]}}